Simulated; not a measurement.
{"formula": "CsPbBr3", "space_group": "Pnma", "property": "relaxed structure and ground state", "method": {"name": "PBE", "program": "dft", "in_general": "The crystal is relaxed with density functional theory in a plane-wave PAW code, using PBE, a GGA functional, with spin. DFT starts from a learned potential's guess (PET-MAD or PET-OMat) where that lies near the starting structure, and from the starting structure too where the guess goes far. A few collinear magnetic orders are tried wherever a moment survives, and the relaxation keeps the starting symmetry unless such an order lowers it. All this is at 0 K, for perfectly ordered crystals, without zero-point energy, spin–orbit coupling, a Hubbard U or long-range dispersion forces.", "caveats": ["Spin–orbit coupling, which is left out, may narrow this gap. In our tests on 186 insulators with lead, pooled over methods from PBE and r²SCAN to hybrids and G₀W₀, it took 0.3 eV off the gap in the median, and up to 1.4."]}, "values": {"volume_Å3_per_atom": 41.92, "density_g_per_cm3": 4.59, "formation_energy_eV_per_atom": -1.328, "band_gap_eV": 2.12, "least_direct_gap_eV": 2.12, "magnetic_order": "none"}, "structure": {"cell": {"a": 8.528, "b": 11.889, "c": 8.269}, "sites": [["Cs", "4c", 0.0572, 0.25, 0.4839], ["Pb", "4a", 0, 0, 0], ["Br", "4c", 0.4853, 0.25, 0.5744], ["Br", "8d", 0.2074, 0.5386, 0.705]], "relaxed_in": "PBE", "starting_structure": "a measured one from the Crystallography Open Database", "before_relaxation": {"space_group": "Pnma", "cell": {"a": 8.244, "b": 11.735, "c": 8.198}, "sites": [["Cs", "4c", 0.031, 0.25, 0.493], ["Pb", "4a", 0, 0, 0], ["Br", "4c", 0.4963, 0.25, 0.5455], ["Br", "8d", 0.2065, 0.5239, 0.7061]]}}, "measured": ["Measured at an unlisted temperature: a = 8.244 Å, b = 11.735 Å and c = 8.198 Å (Stoumpos et al., Crystal Growth & Design, 2013; COD 4510745). The relaxed volume is 5.7% larger. In the measured cell, the relaxed fractional coordinates put every atom within 0.26 Å of its measured place."], "notes_on_the_results": {"notes": ["Relaxed CsPbBr₃: space group Pnma, 20 atoms in the primitive cell, 41.92 Å³ per atom, 4.59 g/cm³", "Neighbours: Cs has 8 Br at 3.70 to 4.09 Å [1 more Br at 4.66 Å]. Pb has 6 Br (2 at 3.04 and 4 at 3.05 Å) [PbBr₆ octahedron]. Br1 has 2 Pb at 3.04 Å (156° apart) and 2 Cs at 3.70 and 3.73 Å. Br2 has 2 Pb at 3.05 Å (154° apart) and 3 Cs (1 at 3.72, 1 at 3.96 and 1 at 4.09 Å).", "DFT ends in this structure both from the starting structure and from a learned potential's guess.", "Formation energy: −1.328 eV per atom, from bcc Cs (space group Im-3m), fcc Pb (space group Fm-3m) and solid Br₂ (space group Cmce).", "Magnetism: no moments survive from a start with parallel spins.", "Band gap (PBE): 2.12 eV, direct, at Γ. Spin–orbit coupling, which is left out, may narrow this gap. In our tests on 186 insulators with lead, pooled over methods from PBE and r²SCAN to hybrids and G₀W₀, it took 0.3 eV off the gap in the median, and up to 1.4."]}, "run_times": {"this_calculation": ["PBE single point, 2 runs (20 atoms, 18 k-points, spin-polarised): 58 s to 2.0 min each on 4 vCPUs (Intel Xeon).", "PBE relaxation, 3 runs (20 atoms): from 82 s (8 k-points, 7 steps) to 2.5 min (18 k-points, 9 steps) on 4 vCPUs (Intel Xeon), summing to 6.2 min.", "PBE relaxation (20 atoms, 72 k-points, 3 steps): 38 s on 16 vCPUs (Intel Xeon).", "PBE single point with band energies (20 atoms, 18 k-points, bands at 47 k-points): 29 s on 16 vCPUs (Intel Xeon).", "PBE single point with band energies (20 atoms, 18 k-points, bands at 4 k-points): 26 s on 4 vCPUs (AMD EPYC).", "Together these used 56 vCPU-minutes."]}}